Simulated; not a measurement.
{"formula": "SrNiPt", "space_group": "P-6m2", "property": "magnetic ground state among collinear orders", "method": {"name": "r²SCAN", "program": "dft", "known_error": "On metals of V to Ni other than oxides and halides in our tests, it told rightly whether a magnet has a net moment or is an antiferromagnet in 82 of 96, made strong magnets' net moments 14% too large on average, and gave moments to 13 of 22 that have no magnetic order. Its competing phases and elements may have used any of our builds. Put on one zero, their energies agreed within 0.13 meV per atom in nine of ten, but about one magnetic run in fifty ended in another state."}, "notes": ["The values leave out spin–orbit coupling."], "values": {"magnetic_order": "none", "kind_of_order_is_decided_in_this_method": true, "net_moment_μB_per_formula_unit": 0.0}, "structure": {"cell": {"a": 4.143, "c": 4.362}, "sites": [["Sr", "1a", 0, 0, 0], ["Ni", "1d", "1/3", "2/3", 0.5], ["Pt", "1f", "2/3", "1/3", 0.5]], "relaxed_in": "r²SCAN", "starting_structure": "a calculated one from the Alexandria database"}, "ground_state": {"method": "r²SCAN", "program": "dft", "energy_above_hull_meV_per_atom": 99}, "notes_on_the_results": {"notes": ["No lower state came from starting with parallel or opposed spins.", "Spin–orbit coupling takes the ground state's density of states at the Fermi level from 0.41 to 0.27 per eV per atom."]}}